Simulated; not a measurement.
{"formula": "CaScAu2Ga2", "space_group": "P-3m1", "property": "Bader charges", "method": {"name": "r²SCAN, with Bader's analysis of the density", "program": "our DFT code", "known_error": "In our tests on over 100 crystals, our DFT code's and VASP's mean charges of an element differed by 0.01 e in the median, and by about 0.3 e at most, in perchlorates, where our DFT code's match a calculation with all the electrons."}, "notes": ["A Bader charge is not an oxidation state: in a salt it's usually smaller, and in an alloy it also counts how the atoms share the space.", "Our own script averages the atoms' charges, and gives any maximum of the density on a bond between two like atoms of a non-metal or metalloid to those atoms.", "Electrons between the atoms, as in an electride, count as an atom's unless the density has a maximum there.", "The values leave out spin–orbit coupling."], "structure": {"cell": {"a": 4.47, "c": 6.997}, "sites": [["Ca", "1a", 0, 0, 0], ["Sc", "1b", 0, 0, 0.5], ["Au", "2d", "1/3", "2/3", 0.2937], ["Ga", "2d", "1/3", "2/3", 0.7094]], "relaxed_in": "r²SCAN", "starting_structure": "a calculated one from the Alexandria database"}, "values": {"mean_charges_e": {"Ca": 1.45, "Sc": 1.61, "Au": -1.5, "Ga": -0.03}, "mean_basin_volumes_Å3": {"Ca": 14.3, "Sc": 11.0, "Au": 28.9, "Ga": 18.9}}, "ground_state": {"method": "r²SCAN", "program": "our DFT code", "energy_above_hull_meV_per_atom": 0, "magnetic_order": "none"}, "run_times": {"this_property": ["Our DFT code, r²SCAN single point with Bader charges (6 atoms, 847 k-points): 17 s on 4 vCPUs (AMD EPYC)."]}}